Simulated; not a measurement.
{"property": "formation energy and charge levels of a defect in a 2D semiconductor or insulator", "host": "monolayer antimonene (buckled honeycomb)", "formula": "Sb", "defect": "S on a site of Sb", "symbol": "S_Sb", "series": ["Atoms on a site of Sb, in monolayer antimonene, with what is put in changing", "Monolayers with S on the site of an atom, with the host changing"], "method": "Plane-wave PAW DFT in our DFT code, on a free-standing monolayer that repeats only in its plane, with no symmetry and no vibrations. r²SCAN+rVV10 made 85 rough relaxations in a cell of 24 sites at one k-point, from different sites, remade bonds, random moves and net spins, and from the lowest neutral shapes among 120 relaxations in the learned potential PET-MAD and in another. r²SCAN+rVV10 relaxed the lowest few at each charge in the main cell of 72 sites at Γ, and HSE06, which has no dispersion here, relaxed the lowest few of those, and each charge's shape at the next. r²SCAN+rVV10 also tried HSE06's lowest. rev-vdW-DF2 relaxed only r²SCAN+rVV10's lowest, or failing that HSE06's. Each of these three functionals has its own lattice, which is held. Forces were brought under 0.025 eV/Å. The charges from −2 to +2 were tried. The screened hybrid is a single point on HSE06's structure. It is r²SCAN with a share of exact exchange that follows the sheet's calculated screening, from 7% at short range to 100% at long range. Spin–orbit coupling is only in the values that name it, which are single points with any moment along the normal. Each listed charge's lowest state in the main cell was tested by our DFT code's search for lower electronic states. A charged cell is corrected to a lone defect by our own form of the dielectric-slab correction (after Komsa and others, Phys. Rev. X 4, 031044), with r²SCAN+rVV10's static polarisabilities and the far atoms' potentials.", "lab_check_and_known_error": "This kind missed its lab check for levels, sites and ionisation energies, and passed it for the type of doping. The levels were measured by tunnelling in Mo and W dichalcogenides on substrates, while these sheets are free, and are themselves uncertain by 0.1 to 0.35 eV. With spin–orbit shifts added, HSE06's one-electron levels missed 21 measured depths by 0.30 eV on average (14% of the gap, against a mark of 10%), mostly by being shallower, and ordered 87% of clearly different pairs rightly. Its charge transition levels missed 12 by 0.29 eV (15%), the screened hybrid's by 0.27 (14%), and both ordered only 55% rightly. HSE06 had the measured type of doping in 24 of 26 cases, and the site, shape or spin in 10 of 14, some of them measured on thicker crystals, and two hosts' ionisation energies missed by 3% on average. Before doubtful measurements were set aside those were 25 of 29, 10 of 15 and, for three hosts, 6%. No formation energy was checked against a measurement. In r²SCAN+rVV10, and mostly in Mo and W dichalcogenides, a cell about twice as large moved formation energies and levels by 0.02 eV on average (under 1% of the mean energy or gap), though a shallow carrier's can move by 0.2. In that functional VASP repeated 49 formation energies to 0.02 eV on average (0.7% of their mean size), and 99 levels to under 0.01 eV (0.3% of the gap). In 59 cases from across this kind, a search with three times the starts found an HSE06 state that was over 0.1 eV lower (4% of a typical gap) at 10 of 195 charges, by up to 0.85 eV, though at none in a Mo or W dichalcogenide.", "definitions": "A defect counts as named while its guests stay near their sites and no other atom leaves its own by most of a bond. Other defects of the same atoms, such as swaps, weren't searched in full. Charge transition levels are thermodynamic, between the lowest shapes and spins found at each charge, and include the weakly screened energy of charging a sheet in vacuum. Of the band gaps, only the screened hybrid's and G₀W₀'s have that energy too, so a level just beyond another method's edge (a negative depth) can be inside a free sheet's gap. The screened hybrid's depths can be a few tenths of an eV too large, as its gap is mostly wider than G₀W₀'s and lacks spin–orbit coupling. A substrate or a dielectric would narrow the gap, and make donors and acceptors shallower. A carrier spreads over the cell if its mean weight on the outer half of the atoms is over 60% of that on all. A charge that is only such a carrier isn't counted, and a method that doesn't hold a charge has no value for its levels. A defect that is positive at mid-gap acts as a donor, and one that is negative as an acceptor, while a neutral one may still be a deep trap. There two charges are given where a level lies within 0.1 eV, and a neutral defect's spread carrier counts as given up. The screening length is 2π times the in-plane polarisability. One-electron levels are Kohn–Sham eigenvalues above that method's valence band, aligned by the far atoms with no charge correction. They're among the ten bands on either side of the last filled one, less those that spread over the cell. Without spin or spin–orbit coupling each holds two electrons. HSE06's solid reservoirs have r²SCAN+rVV10's cells, which are scaled to its own minimum unless they hold layers, chains or molecules. In a limit that is rich in one of the host's elements, the monolayer sets the other's, and no further compound is considered. A method in which the monolayer is unstable against its elements has no such limits. Heights count from the bent sheet, and nearest atoms are in Å from the defect's middle, with z along the normal. Moments are Hirshfeld's. A small v is a vacancy.", "notes": ["At the charge +2, r²SCAN+rVV10 didn't hold a further hole at the defect.", "At the charge -2, r²SCAN+rVV10 didn't hold a further electron at the defect."], "host_values": {"lattice_constants_Å": {"HSE06": [4.08], "r²SCAN+rVV10": [4.071], "rev-vdW-DF2": [4.098]}, "bonds_in_HSE06_Å": {"Sb–Sb": [2.85]}, "band_gap_eV": {"HSE06": 1.8, "screened hybrid": 2.53, "r²SCAN+rVV10": 1.5, "rev-vdW-DF2": 1.22, "r²SCAN+rVV10 with spin–orbit coupling": 1.23, "G₀W₀ from r²SCAN, on HSE06's structure": 2.48}, "valence_band_from_the_vacuum_eV": {"HSE06": -5.24, "screened hybrid": -5.63, "r²SCAN+rVV10": -5.07, "rev-vdW-DF2": -4.96, "r²SCAN+rVV10 with spin–orbit coupling": -4.8}, "static_screening_length_in_r²SCAN+rVV10_Å": 31.1}, "formation_energy_when_neutral_eV": {"from α-S and solid Sb (R-3m)": {"HSE06": 0.46, "r²SCAN+rVV10": 0.35, "rev-vdW-DF2": 0.33}, "with Sb from the monolayer itself": {"HSE06": 0.52, "r²SCAN+rVV10": 0.54, "rev-vdW-DF2": 0.53}}, "charge_with_the_Fermi_level_at_mid_gap": {"HSE06": "0", "screened hybrid": "0", "r²SCAN+rVV10": "0", "rev-vdW-DF2": "0"}, "charges_stable_within_the_gap": {"HSE06": [1, 0, -1], "screened hybrid": [1, 0, -1]}, "charge_transition_levels": [{"transition": "(+1/0)", "from_the_vacuum_eV": {"HSE06": -4.67, "screened hybrid": -4.76, "r²SCAN+rVV10": -4.7, "rev-vdW-DF2": -4.63, "r²SCAN+rVV10 with spin–orbit coupling": -4.69}, "above_the_valence_band_eV": {"HSE06": 0.57, "screened hybrid": 0.87, "r²SCAN+rVV10": 0.37, "rev-vdW-DF2": 0.32, "r²SCAN+rVV10 with spin–orbit coupling": 0.11}, "below_the_conduction_band_eV": {"HSE06": 1.23, "screened hybrid": 1.66, "r²SCAN+rVV10": 1.13, "rev-vdW-DF2": 0.9, "r²SCAN+rVV10 with spin–orbit coupling": 1.12}}, {"transition": "(0/-1)", "from_the_vacuum_eV": {"HSE06": -3.76, "screened hybrid": -3.74, "r²SCAN+rVV10": -3.76, "rev-vdW-DF2": -3.88, "r²SCAN+rVV10 with spin–orbit coupling": -3.77}, "above_the_valence_band_eV": {"HSE06": 1.48, "screened hybrid": 1.89, "r²SCAN+rVV10": 1.31, "rev-vdW-DF2": 1.07, "r²SCAN+rVV10 with spin–orbit coupling": 1.04}, "below_the_conduction_band_eV": {"HSE06": 0.32, "screened hybrid": 0.64, "r²SCAN+rVV10": 0.19, "rev-vdW-DF2": 0.15, "r²SCAN+rVV10 with spin–orbit coupling": 0.2}}], "agreement_of_the_methods": "HSE06, r²SCAN+rVV10 and rev-vdW-DF2 agree on the sign of the formation energy from the elements, and span 0.13 eV, or 28% of the largest. HSE06, screened hybrid, r²SCAN+rVV10 and rev-vdW-DF2 agree on its charge at mid-gap. From the vacuum, the 4 functionals' (+1/0) levels span 0.13 eV, or 7% of HSE06's gap. From the vacuum, the 4 functionals' (0/-1) levels span 0.14 eV, or 8% of HSE06's gap.", "states": [{"charge": 1, "method": "HSE06", "net_spin_μB": 0, "structure": "One S lies 0.37 Å inwards from a site of Sb, with 3 Sb at 2.58 Å.", "Bader_charges_e": ["S -0.79"], "one_electron_levels_in_the_gap_eV": {"HSE06": ["1.24: empty, 87% on Sb, 13% on S"], "r²SCAN+rVV10 with spin–orbit coupling": ["0.65 (×2): empty"]}, "charge_correction_eV": 0.6, "nearest_atoms": ["S 0.00 0.00 0.46", "Sb -1.96 -1.13 -0.77", "Sb 1.97 -1.13 -0.76", "Sb 0.01 2.27 -0.76", "Sb -1.99 -3.50 0.84", "Sb -4.02 0.03 0.84", "Sb 4.02 0.02 0.86", "Sb 2.03 3.47 0.86", "Sb 1.99 -3.50 0.83", "Sb -2.04 3.48 0.83"]}, {"charge": 0, "method": "HSE06", "net_spin_μB": 1, "structure": "One S lies 0.05 Å inwards and 0.35 Å sideways from a site of Sb, with 2 Sb at 2.47 Å. From it, that site's other neighbours are 1 Sb at 3.52 Å. The sheet bends by 0.2 Å across the cell.", "largest_moments_μB": ["Sb 0.67", "S 0.08"], "Bader_charges_e": ["S -0.82"], "one_electron_levels_in_the_gap_eV": {"HSE06": ["0.17: up, filled, 94% on Sb, 6% on S", "1.39: down, empty, 93% on Sb, 7% on S"], "r²SCAN+rVV10 with spin–orbit coupling": ["0.84: empty"]}, "nearest_atoms": ["S 0.00 0.00 0.82", "Sb 1.65 -1.19 -0.59", "Sb -0.20 2.02 -0.59", "Sb -2.58 -1.50 -1.06", "Sb 3.82 -0.16 0.94", "Sb 1.77 3.39 0.94", "Sb 1.66 -3.64 0.90", "Sb -2.32 3.25 0.91", "Sb -4.36 -0.23 0.73", "Sb -2.38 -3.67 0.74"]}, {"charge": -1, "method": "HSE06", "net_spin_μB": 0, "structure": "One S lies 0.34 Å outwards and 0.60 Å sideways from a site of Sb, with 2 Sb at 2.46 Å. From it, that site's other neighbours are 1 Sb at 4.11 Å. Around a taken site of Sb, Sb–Sb has closed from 4.08 to 3.55 Å. The sheet bends by 0.3 Å across the cell.", "Bader_charges_e": ["S -0.82"], "one_electron_levels_in_the_gap_eV": {"HSE06": ["0.90: filled, 98% on Sb"], "r²SCAN+rVV10 with spin–orbit coupling": ["0.58 (×2): filled"]}, "charge_correction_eV": 0.6, "nearest_atoms": ["S 0.00 0.00 1.34", "Sb 1.29 -1.31 -0.30", "Sb -0.49 1.77 -0.30", "Sb -2.82 -1.63 -1.17", "Sb 3.61 -0.31 1.03", "Sb 1.54 3.28 1.03", "Sb -2.58 -3.67 0.75", "Sb -4.47 -0.39 0.75", "Sb -2.58 3.14 1.11", "Sb 1.43 -3.81 1.11"]}], "lowest_neutral_shapes_of_the_search": [{"method": "r²SCAN+rVV10, roughly, in the small cell", "above_the_lowest_eV": 0.0, "net_spin_μB": 1, "structure": "One S lies 0.18 Å inwards and 0.29 Å sideways from a site of Sb, with 2 Sb at 2.49 Å. From it, that site's other neighbours are 1 Sb at 3.35 Å."}, {"method": "r²SCAN+rVV10, roughly, in the small cell", "above_the_lowest_eV": 0.67, "net_spin_μB": 1, "structure": "One Sb lies 0.17 Å beyond the sheet's outer plane of atoms, with 1 S at 2.46 Å and 2 Sb at 2.89 and 2.91 Å. One S lies 0.40 Å beyond the sheet's outer plane of atoms, bridging two atoms, with 2 Sb at 2.46 and 2.49 Å. A site of Sb is empty, and around it Sb–Sb is 4.38 Å, against 4.07 Å in the perfect sheet. A site of Sb is empty, and around it Sb–Sb is 4.67 Å, against 4.07 Å in the perfect sheet. Those two sites are 2.85 Å apart. The sheet bends by 0.2 Å across the cell."}, {"method": "r²SCAN+rVV10, roughly, in the small cell", "above_the_lowest_eV": 0.9, "net_spin_μB": 1, "structure": "One Sb lies 0.94 Å beyond the sheet's outer plane of atoms, bridging two atoms, with 2 Sb at 2.80 and 2.86 Å. One S lies 0.36 Å inwards and 0.24 Å sideways from a site of Sb, with 2 Sb at 2.48 Å. A site of Sb is empty, and around it Sb–Sb is 2.99 Å, against 4.07 Å in the perfect sheet. Those two sites are 2.85 Å apart. Of the host's atoms, these have drawn together: Sb–Sb from 4.07 to 2.99 Å. Of the host's atoms, these have drawn apart: Sb–Sb from 2.86 to 4.25 Å. The sheet bends by 0.3 Å across the cell."}], "run_times": ["r²SCAN+rVV10 single point in our DFT code (24 atoms): 11 s on 4 vCPUs (AMD EPYC).", "r²SCAN+rVV10 rough relaxations of the search, up to eight in turn, in our DFT code, 20 runs (24 atoms): 49 to 1,094 s each on 4 vCPUs (AMD EPYC 9755).", "relaxations with a learned potential, and not DFT (24 atoms): 2 s on one shared H100.", "relaxations with the learned potential PET-MAD, and not DFT (24 atoms): 41 s on 16 vCPUs (Intel Xeon).", "r²SCAN+rVV10 single point in our DFT code, 5 runs (72 atoms): 31 to 128 s each on 16 vCPUs (AMD EPYC, AMD EPYC 9755).", "r²SCAN+rVV10 relaxation in our DFT code, 10 runs (72 atoms): 105 to 721 s each on 16 vCPUs (AMD EPYC 9755, Intel Xeon 6975P-C).", "HSE06 single point in our DFT code (72 atoms): 15 s on one H200.", "HSE06 relaxation in our DFT code, 10 runs (72 atoms): 13 to 54 s each on one H100.", "HSE06 search for a lower electronic state in our DFT code, 3 runs (72 atoms): 26 to 41 s each on one H100.", "r²SCAN+rVV10 search for a lower electronic state in our DFT code, 3 runs (72 atoms): 182 to 262 s each on 16 vCPUs (AMD EPYC 9755).", "screened hybrid single point in our DFT code (72 atoms): 30 s on one H200.", "screened hybrid single point with a search for a lower electronic state in our DFT code, 3 runs (72 atoms): 42 to 88 s each on one H100.", "rev-vdW-DF2 single point in our DFT code (72 atoms): 29 s on 16 vCPUs (AMD EPYC).", "rev-vdW-DF2 relaxation with a search for a lower electronic state in our DFT code, 3 runs (72 atoms): 102 to 386 s each on 16 vCPUs (AMD EPYC 9755, Intel Xeon 6975P-C).", "r²SCAN+rVV10 spin–orbit single point in our DFT code (72 atoms): 15 s on one H200.", "r²SCAN+rVV10 spin–orbit single point with a search for a lower electronic state in our DFT code, 3 runs (72 atoms): 12 to 31 s each on one H100."]}